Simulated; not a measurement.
{"formula": "Rb2(PF6)F2", "space_group": "C2/m", "property": "band gap", "method": {"name": "HSE06, without phonons or spin–orbit coupling", "program": "dft", "known_error": "We have no test on such magnets, and in our tests on 44 magnetic insulators of 3d metals HSE06 missed the measured gap by 0.7 eV on average."}, "notes": ["The least direct gap is taken within one spin.", "Coordinates of k are in the reciprocal axes of the conventional cell.", "The remaining notes are on the crystal's structure and ground state.", "r²SCAN can choose the wrong magnetic order, or give one to a crystal that really has none."], "caution": "The crystal's structure or ground state is in some doubt; see the notes after the results.", "structure": {"cell": {"a": 10.668, "b": 7.884, "c": 4.865, "beta": 103.92}, "sites": [["Rb", "4i", 0.3209, 0, 0.5604], ["P", "2a", 0, 0, 0], ["F", "4i", 0.1081, 0, 0.8183], ["F", "4i", 0.4353, 0, 0.1153], ["F", "8j", 0.0804, 0.145, 0.2055]], "relaxed_in": "r²SCAN", "starting_structure": "a calculated one from the Alexandria database"}, "values": {"band_gap_eV": 4.34, "gap_type": "indirect, but nearly direct", "valence_top_at": "zone-boundary point k = (1, 0, 0)", "conduction_bottom_at": "zone-boundary point k = (1, 0, −0.5)", "least_direct_gap_eV": 4.37, "least_direct_gap_at": "zone-boundary point k = (1, 0, 0)", "sizes_of_the_largest_moments_within_atomic_spheres_μB": {"F": 0.48}}, "ground_state": {"method": "r²SCAN", "program": "dft", "energy_above_hull_meV_per_atom": 62, "band_gap_eV": 2.37, "magnetic_order": "ferromagnetic", "kind_of_order_is_decided_in_this_method": false}, "notes_on_the_results": {"notes": ["Both edges belong to the minority spin.", "The remaining notes are on the crystal's structure and ground state.", "The magnetic order is undecided, since the lowest states are too close to rank with confidence."]}, "run_times": {"this_property": ["HSE06 single point with band energies (11 atoms, 36 k-points, bands at 4 k-points, spin-polarised): 21 s on 16 vCPUs (Intel Xeon)."]}}